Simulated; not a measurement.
{"formula": "CdIn2CrCl6", "space_group": "I4/m", "property": "refractive index and optical absorption", "method": {"name": "r²SCAN+U+rVV10 by independent particles, moved to HSE06's gap, without excitons, local fields, phonons or spin–orbit coupling", "program": "dft", "known_error": "We have no test on magnets, and in our tests on 54 other crystals with direct gaps over 1.2 eV, it missed the refractive index measured below the gap by 3% on average."}, "notes": ["Spin–orbit coupling, which is left out, may change the gap and this spectrum.", "The onsets share the error of HSE06's gap. In our tests on 44 magnetic insulators of 3d metals, HSE06 missed the measured gap, mostly an edge of absorption, by 0.7 eV on average, and was usually too wide.", "Coordinates of k are in the reciprocal axes of the conventional cell.", "The remaining notes are on the crystal's structure and ground state.", "In our tests on five chlorides and bromides, the gap in r²SCAN with a U was up to 1.5 eV too narrow.", "r²SCAN+U+rVV10 can choose the wrong magnetic order, or give one to a crystal that really has none."], "caution": "Some of these results are doubtful; see the notes after them.", "structure": {"cell": {"a": 6.89, "c": 10.701}, "sites": [["Cd", "2a", 0, 0, 0], ["In", "4d", 0, 0.5, 0.25], ["Cr", "2b", 0, 0, 0.5], ["Cl", "4e", 0, 0, 0.2397], ["Cl", "8h", 0.1999, 0.3266, 0]], "relaxed_in": "r²SCAN+U+rVV10 (U = 1 eV on Cr)", "starting_structure": "a calculated one from the Open Quantum Materials Database"}, "values": {"refractive_index_at_long_wavelengths": 2.0, "electronic_permittivity": 4.01, "refractive_index_at_589_nm": 2.08, "refractive_index_at_589_nm_by_polarisation": {"across c": 2.05, "along c": 2.13}, "birefringence_at_long_wavelengths": 0.042, "birefringence_at_589_nm": 0.076, "abbe_number": null, "onset_of_direct_absorption_at_1_per_μm_eV": 2.88, "onset_above_band_gap_eV": 0.36, "onset_of_direct_absorption_at_10_per_μm_eV": 3.16, "direct_absorption_at_589_nm_per_μm": 0, "efficiency_of_an_ideal_solar_cell_0.5_μm_thick_by_direct_absorption_percent": 4.4}, "ground_state": {"method": "r²SCAN+U+rVV10", "program": "dft", "energy_above_hull_meV_per_atom": 27, "magnetic_order": "ferromagnetic"}, "notes_on_the_results": {"notes": ["Every transition is moved up by 1.48 eV, which makes the least direct gap 2.88 eV, as in HSE06. The band gap in HSE06 is 2.51 eV, and without phonons nothing is absorbed between the two.", "The transition across r²SCAN+U+rVV10's least direct gap, at the zone-boundary point k = (0.5, 0.5, 0.5), is weak: its Kane energy 2|p|²/m is 0.63 eV, as a mean over polarisations (0.00 across c and 1.9 along c). The first transition at that point whose mean Kane energy is 1 eV or more lies 2.17 eV higher.", "Some polarisation reaches 1 per μm at 2.88 eV, and at 3.04 eV all of them do, a spread of 0.17 eV. By axis, it is first reached at 3.04 eV across c and 2.88 eV along c.", "Up to 10 eV, the mean ε₂, smoothed by 0.1 eV, has peaks of 1.1 at 3.1 eV, 4.5 at 5.9 eV and 6.5 at 7.1 eV.", "The mean index rises by 0.0753 from 656 to 486 nm, for an Abbe number of 14.3, which doesn't count, since with phonons the crystal would absorb some of that light across its indirect gap.", "Sunlight (AM1.5G) offers 6.0 mA/cm² above the band gap of 2.51 eV, of which a film 500 nm thick on a mirror, with no reflection at its front, absorbs 2.2 by direct transitions. With only the radiative loss of a perfect absorber with that gap, a film's efficiency would be 4.4%. With so indirect a gap a real film also absorbs with a phonon's help, as silicon does, and could be far more efficient. That is as uncertain as the absorption near the edge.", "The shift exceeds the gap that it corrects, so the strength of the absorption near the edge is uncertain. Where that absorption is strong, the index is uncertain too, even at long wavelengths. In a magnet one shift for all transitions is crude, and those within an ion's own shell, which colour many such crystals, are missing."]}, "run_times": {"this_property": ["HSE06 single point with band energies (10 atoms, 3×3×3 k-mesh, bands at 3 k-points, spin-polarised): 36 s on 16 vCPUs (Intel Xeon).", "r²SCAN+U+rVV10 single point with independent-particle optics (10 atoms, 256 k-points, 128-point k-mesh for the optics, 105 bands, k·p interpolation between the k-points, spin-polarised): 33 s on 16 vCPUs (Intel Xeon).", "r²SCAN+U+rVV10 single point with independent-particle optics (10 atoms, 256 k-points, 1 k-point for the optics, 21 empty bands, spin-polarised): 60 s on 16 vCPUs (Intel Xeon).", "Together these used 34 vCPU-minutes."]}}